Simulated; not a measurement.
{"formula": "As2O5", "space_group": "P4_12_12", "property": "spin–orbit splittings at the band edges", "method": {"name": "r²SCAN with spin–orbit coupling", "program": "dft", "known_error": "In our tests on 11 semiconductors with no atom heavier than tellurium, r²SCAN's split-off energies were typically 5% under the measured ones (in Carrier and Wei, arXiv:cond-mat/0403409), while its gaps are usually too narrow, and its spin splittings have had only one test against measurement (Sakano et al., arXiv:1205.3005)."}, "notes": ["The bands, and so the gap, were made self-consistent with spin–orbit coupling, with no atom moved.", "The remaining notes are on the crystal's structure and ground state.", "A measured crystal that otherwise matches it is reported with a distortion to a lower symmetry, which the calculated one lacks.", "The gap in r²SCAN is typically 20 to 30% too narrow, by our tests."], "structure": {"cell": {"a": 8.609, "c": 4.634}, "sites": [["As", "4a", 0.0978, 0.0978, 0], ["As", "4a", 0.7159, 0.7159, 0], ["O", "4a", 0.4444, 0.4444, 0], ["O", "8b", 0.0244, 0.7552, 0.6742], ["O", "8b", 0.1554, 0.264, 0.7692]], "relaxed_in": "r²SCAN", "starting_structure": "a measured one from the Crystallography Open Database"}, "values": {"r²SCAN_gap_without_the_coupling_eV": 2.44, "r²SCAN_gap_with_the_coupling_eV": 2.44, "valence_top_at": "Γ", "conduction_bottom_at": "Γ", "valence_spin_splitting_meV": 0, "valence_spin_splitting_coefficient_α_eV_Å": "under 0.05", "conduction_spin_splitting_meV": 0, "conduction_spin_splitting_coefficient_α_eV_Å": "under 0.05"}, "ground_state": {"method": "r²SCAN", "program": "dft", "energy_above_hull_meV_per_atom": 0, "magnetic_order": "none"}, "notes_on_the_results": {"notes": ["Without the coupling, neither edge is a threefold level that lies clear of the other bands, so no split-off energy is given.", "Spins at the valence edge: the band's two branches lie within 1 meV of each other. Near Γ they have no splitting that is linear in k, or one with a coefficient under 0.05 eV Å.", "Spins at the conduction edge: the band's two branches lie within 1 meV of each other. Near Γ they have no splitting that is linear in k, or one with a coefficient under 0.05 eV Å."]}, "run_times": {"this_property": ["r²SCAN+SOC single point with band energies (28 atoms, 24 k-points, with a search for the band edges over many further k-points): 89 s on 16 vCPUs (AMD EPYC)."]}}